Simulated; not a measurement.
{"formula": "Al(SO4)(OH)", "space_group": "C2/c", "property": "spin–orbit splittings at the band edges", "method": {"name": "r²SCAN with spin–orbit coupling", "program": "dft", "known_error": "In our tests on 11 semiconductors with no atom heavier than tellurium, r²SCAN's split-off energies were typically 5% under the measured ones (in Carrier and Wei, arXiv:cond-mat/0403409), while its gaps are usually too narrow, and its spin splittings have had only one test against measurement (Sakano et al., arXiv:1205.3005)."}, "notes": ["The bands, and so the gap, were made self-consistent with spin–orbit coupling, with no atom moved.", "The crystal has an inversion, which with time reversal keeps every level twofold, so no band's spins are split.", "Coordinates of k are in the reciprocal axes of the conventional cell.", "The remaining notes are on the crystal's structure and ground state.", "The gap in r²SCAN is typically 20 to 30% too narrow, by our tests."], "values": {"r²SCAN_gap_without_the_coupling_eV": 6.85, "r²SCAN_gap_with_the_coupling_eV": 6.85, "valence_top_at": "zone-boundary point k = (0.5, 0.5, 0)", "conduction_bottom_at": "Γ", "valence_spin_splitting_meV": 0, "valence_spin_splitting_coefficient_α_eV_Å": 0, "conduction_spin_splitting_meV": 0, "conduction_spin_splitting_coefficient_α_eV_Å": 0}, "structure": {"cell": {"a": 7.116, "b": 7.056, "c": 7.016, "beta": 119.27}, "sites": [["Al", "4a", 0, 0, 0], ["H", "4e", 0, 0.2222, 0.25], ["S", "4e", 0, 0.6234, 0.25], ["O", "4e", 0, 0.0853, 0.25], ["O", "8f", 0.0021, 0.2562, 0.5791], ["O", "8f", 0.1881, 0.502, 0.8457]], "relaxed_in": "r²SCAN", "starting_structure": "a calculated one from the Materials Project"}, "ground_state": {"method": "r²SCAN", "program": "dft", "energy_above_hull_meV_per_atom": 0, "magnetic_order": "none"}, "notes_on_the_results": {"notes": ["Without the coupling, neither edge is a threefold level that lies clear of the other bands, so no split-off energy is given."]}, "run_times": {"this_property": ["r²SCAN+SOC single point with band energies (16 atoms, 64 k-points, with a search for the band edges over many further k-points): 10 s on 16 vCPUs (AMD EPYC)."]}}